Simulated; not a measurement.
{"formula": "SrMoO4", "space_group": "I4_1/a", "property": "phonon spectrum", "method": {"name": "harmonic phonons by finite displacements in r²SCAN", "program": "The DFT code for the forces and phonopy 4.13 for the interpolation, with our own scripts for the force constants and sums", "known_error": "In our tests of r²SCAN on insulators without moments, the highest optical frequency at Γ, without any longitudinal shift, was typically 1.3% from the measured one (91 crystals) and the entropy at 298 K 1.2% (62), with nine in ten within about 6 and 4%, but one soft polar mode was 30% too low."}, "notes": ["The force constants are from frozen waves at 4 distinct wavevectors, on a superlattice that is at least 10 Å across.", "The LO–TO splitting is from Born charges and ε∞ found by perturbation theory with r²SCAN.", "The optical frequencies at Γ are without the shift of the longitudinal modes.", "The sums over the modes are given whether or not the crystal survives to each temperature, and leave out anharmonicity and thermal expansion.", "An instability between the calculated wavevectors could be missed, as could a weak one to a uniform strain.", "The Debye temperature is that of a Debye spectrum with the same mean frequency, and can lie far from the usual one, which rests on the sound waves.", "The dispersion's lines are in the reciprocal axes of the conventional cell, and run from Γ up to the wave that doubles the primitive cell. A point with * is interpolated, which is least sure for the lowest branches, and can make a real mode imaginary. At ζ = 0 the longitudinal modes have their shift for that direction.", "Wavevectors q are in the reciprocal axes of the conventional cell.", "The remaining notes are on the crystal's structure and ground state.", "In a wide-gap oxide of Ti, V, Nb, Ta, Mo or W, the gap in r²SCAN is typically 0 to 15% below the measured edge of absorption, by our tests."], "caution": "The crystal's structure or ground state is in some doubt; see the notes after the results.", "structure": {"origin_choice": 2, "cell": {"a": 5.411, "c": 11.987}, "sites": [["Sr", "4a", 0, 0.25, 0.125], ["Mo", "4b", 0, 0.25, 0.625], ["O", "16f", 0.138, 0.0137, 0.7065]], "relaxed_in": "r²SCAN", "starting_structure": "a measured one from the Crystallography Open Database"}, "values": {"has_imaginary_modes": false, "highest_frequency_cm-1": 917, "optical_frequencies_at_gamma_cm-1": [96, 115, 115, 130, 130, 141, 141, 153, 164, 165, 165, 189, 237, 238, 238, 265, 319, 319, 326, 330, 371, 383, 383, 400, 402, 794, 801, 801, 811, 811, 849, 902, 902], "highest_longitudinal_frequency_at_gamma_cm-1": 917, "frequencies_at_zone_boundary_cm-1": {"q = (0, 0, 1)": [64, 64, 85, 85, 104, 104, 122, 122, 151, 151, 152, 152, 177, 177, 199, 199, 209, 209, 329, 329, 330, 330, 356, 356, 386, 386, 395, 395, 788, 788, 824, 824, 876, 876, 904, 904], "q = (1/2, 0, 1/2)": [72, 86, 92, 100, 107, 120, 132, 134, 139, 142, 156, 160, 179, 186, 197, 203, 216, 242, 287, 319, 325, 344, 348, 358, 380, 389, 389, 395, 795, 797, 814, 815, 837, 902, 904, 908], "q = (1/2, 1/2, 0)": [80, 80, 97, 97, 113, 113, 116, 116, 146, 146, 162, 162, 180, 180, 201, 201, 227, 227, 300, 300, 331, 331, 366, 366, 371, 371, 396, 396, 804, 804, 824, 824, 856, 856, 905, 905]}, "dispersion_cm-1": {"(ζ, 0, 0)": {"ζ = 0": [0, 0, 0, 96, 115, 115, 130, 141, 141, 147, 153, 164, 165, 189, 205, 237, 238, 238, 265, 319, 326, 330, 341, 371, 383, 383, 400, 402, 794, 801, 801, 811, 849, 902, 902, 917], "ζ = 1/2*": [78, 83, 91, 96, 113, 122, 126, 131, 140, 144, 156, 159, 184, 195, 197, 198, 215, 229, 302, 311, 325, 346, 352, 359, 377, 384, 389, 397, 792, 801, 810, 820, 835, 901, 905, 908], "ζ = 1": [64, 64, 85, 85, 104, 104, 122, 122, 151, 151, 152, 152, 177, 177, 199, 199, 209, 209, 329, 329, 330, 330, 356, 356, 386, 386, 395, 395, 788, 788, 824, 824, 876, 876, 904, 904]}, "(ζ, ζ, 0)": {"ζ = 0": [0, 0, 0, 96, 115, 115, 130, 141, 141, 147, 153, 164, 165, 189, 205, 237, 238, 238, 265, 319, 326, 330, 341, 371, 383, 383, 400, 402, 794, 801, 801, 811, 849, 902, 902, 917], "ζ = 1/4*": [50, 59, 96, 101, 109, 118, 125, 128, 136, 155, 161, 167, 172, 192, 199, 207, 226, 243, 278, 310, 319, 343, 360, 362, 367, 382, 387, 407, 799, 805, 816, 817, 832, 900, 903, 905], "ζ = 1/2": [80, 80, 97, 97, 113, 113, 116, 116, 146, 146, 162, 162, 180, 180, 201, 201, 227, 227, 300, 300, 331, 331, 366, 366, 371, 371, 396, 396, 804, 804, 824, 824, 856, 856, 905, 905]}, "(0, 0, ζ)": {"ζ = 0": [0, 0, 0, 96, 115, 115, 130, 130, 141, 141, 164, 165, 165, 176, 189, 237, 238, 238, 300, 319, 319, 326, 330, 371, 383, 383, 400, 412, 801, 801, 811, 811, 849, 902, 902, 902], "ζ = 1/2*": [38, 38, 61, 102, 102, 105, 129, 129, 142, 142, 158, 163, 173, 173, 190, 224, 224, 224, 310, 324, 324, 337, 338, 362, 384, 384, 397, 406, 793, 793, 819, 819, 858, 892, 903, 905], "ζ = 1": [64, 64, 85, 85, 104, 104, 122, 122, 151, 151, 152, 152, 177, 177, 199, 199, 209, 209, 329, 329, 330, 330, 356, 356, 386, 386, 395, 395, 788, 788, 824, 824, 876, 876, 904, 904]}}, "density_of_states": {"bin_width_cm-1": 50, "percent_of_modes": [1, 9, 18, 14, 8, 2, 9, 15, 1, 0, 0, 0, 0, 0, 0, 3, 10, 3, 6]}, "mean_frequency_cm-1": 359, "mean_frequency_by_element_cm-1": {"Sr": 135, "Mo": 289, "O": 433}, "debye_temperature_of_the_mean_frequency_K": 690, "widest_gap_cm-1": 376, "branch_groups": [{"branches": 18, "range_cm-1": [0, 244], "kinetic_energy_percent": {"O": 44, "Sr": 33, "Mo": 23}}, {"branches": 10, "range_cm-1": [265, 412], "kinetic_energy_percent": {"O": 93}}, {"branches": 8, "range_cm-1": [788, 917], "kinetic_energy_percent": {"O": 84, "Mo": 16}}], "zero_point_energy_meV_per_atom": 66.9, "vibrational_free_energy_meV_per_atom": {"50 K": 67, "100 K": 64, "200 K": 53, "298 K": 33, "600 K": -62, "1000 K": -243}, "vibrational_entropy_J_per_K_mol_atoms": {"50 K": 1.8, "100 K": 6.5, "200 K": 15.5, "298 K": 22.5, "600 K": 37.3, "1000 K": 49.3}, "isochoric_heat_capacity_J_per_K_mol_atoms": {"50 K": 4.1, "100 K": 9.8, "200 K": 15.9, "298 K": 19.0, "600 K": 22.8, "1000 K": 24.1}, "isochoric_specific_heat_at_298_K_J_per_g_K": 0.46, "mean_on_site_force_constant_N_per_m": {"Sr": 107, "Mo": 938, "O": 248}, "rms_displacement_along_one_axis_at_298_K_Å": {"Sr": 0.086, "Mo": 0.08, "O": 0.104}, "rms_displacement_along_one_axis_at_0_K_Å": {"Sr": 0.04, "Mo": 0.036, "O": 0.062}, "rms_displacement_by_axis_at_298_K_Å": {"Sr": {"c": 0.083, "perpendicular to c": 0.088}, "Mo": {"c": 0.088, "perpendicular to c": 0.075}, "O": {"c": 0.105, "perpendicular to c": 0.104}}}, "measured": ["The measured heat capacity is 19.37 J/(K·mol of atoms), at 300 K (Popov et al., Crystallography Reports, 2015).", "The measured standard entropy is 22.76 J/(K·mol of atoms), at 298.15 K, by relaxation calorimetry (Morishita and Houshiyama, Materials Transactions, 2015).", "The measured highest Raman-active phonon that isn't an LO mode is 888 cm⁻¹, by Raman scattering, on a single crystal (Frank et al., Crystals, 2019).", "A measured heat capacity is at constant pressure, and so tends to lie above one at constant volume. It also includes any share of the spins and of the conduction electrons.", "A measured entropy includes any share of the spins and of the conduction electrons, and what expansion adds, which a value at a fixed volume leaves out.", "A measured frequency includes anharmonicity, which a harmonic one leaves out, and a mode that the measurement doesn't see can lie higher.", "Measured: Debye temperature 252 K (scheelite, from elastic constants).", "Measured: Debye temperature 373 K (calorimetric, relaxation calorimetry).", "Measured: heat capacity 117.1 J/(mol K) (298 K).", "Measured: heat capacity 116.7 J/(mol K), or 19.45 J/(K·mol of atoms) (298.15 K, low-temperature calorimetry).", "Measured: highest zone-centre phonon 887 cm⁻¹ (powder, Raman).", "Measured: standard entropy 136.4 J/(mol K) (298.15 K, authors' earlier low-temperature heat capacity).", "Measured: standard entropy 128.9 J/(mol K) (tetragonal, 298 K)."], "ground_state": {"method": "r²SCAN", "program": "dft", "energy_above_hull_meV_per_atom": 0, "magnetic_order": "none"}, "notes_on_the_results": {"notes": ["The zone's boundary is listed only where a wave doubles the cell. The softest mode there has 39% of its kinetic energy on Mo, 33% on Sr and 28% on O, and moves the atoms mostly perpendicular to c.", "The remaining notes are on the crystal's structure and ground state.", "Learned potentials relaxed some other structures of this formula and put them higher, and DFT didn't calculate them, so one may still be lower."]}, "run_times": {"this_property": ["r²SCAN single point, 11 runs (12 atoms, 72 k-points): 10 to 65 s each on 4 vCPUs (Intel Xeon), summing to 8.9 min.", "r²SCAN single point, 32 runs (24 atoms, 36 k-points): 9 to 36 s each on 16 vCPUs, summing to 8.3 min.", "r²SCAN DFPT permittivity and Born charges with their ground state (12 atoms, 75 k-points): 31 s on 16 vCPUs (AMD EPYC).", "phonopy, phonon spectrum and thermal properties from given force constants (12 atoms): 5 s on 4 vCPUs (AMD EPYC).", "phonopy, phonon density of states from given force constants (12 atoms): 4 s on 4 vCPUs (AMD EPYC).", "phonopy, phonon dispersion from given force constants (12 atoms): 1 s on 4 vCPUs (AMD EPYC).", "Together these used 3.0 vCPU-hours."]}}